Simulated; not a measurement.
{"formula": "MgTi5O10", "space_group": "P2_1/m", "property": "surface energy and work function", "of": {"face": "(1 0 1)", "termination": "4 O, with MgTiO2 at 0.36 Å beneath it as cut"}, "method": {"name": "r²SCAN on a slab", "program": "dft", "known_error": "In our r²SCAN tests on four faces of Fe and Ni, work functions were 0.25 to 1.0 eV too low, and Fe's mean surface energy matched measurement; other magnets' are untested."}, "notes": ["The slab was started in the crystal's magnetic order, and no other was tried at the face.", "The surface stress is rough: in our test on one face of a metal, it went from 0.8 to 1.9 N/m with the mesh and the thickness.", "The moments are sizes, for each element's outermost atoms, however deep those lie. Each is within a sphere whose radius is about 0.4 of its atom's shortest bond, so a change in that bond at the face changes the value by that alone.", "The cut breaks 9.6 Ti–O (1.94 to 2.00 Å) and 1.9 Mg–O (2.09 Å) bonds per nm², for the two new faces together.", "The slab's atoms weren't shaken in DFT, so any distortion that orders the orbitals at the face may have been missed. In our tests with a U on six faces whose ions have a choice of orbitals, shaking lowered two surface energies, by 12 and 23%.", "The slab is bare and stoichiometric. A learned potential (PET-OMat) chose its cut and starting positions, from which r²SCAN relaxed it. A reconstruction may have been missed, and no other thickness was tried.", "The remaining notes are on the crystal's structure and ground state.", "Without a U, r²SCAN can turn an insulating oxide or halide with moments into a metal.", "r²SCAN can give a metal moments that are too large, or that the real one lacks, and can choose the wrong order."], "caution": "Some of these results are doubtful; see the notes after them.", "structure": {"cell": {"a": 5.221, "b": 9.99, "c": 7.477, "beta": 109.5}, "sites": [["Mg", "2e", 0.0399, 0.25, 0.1534], ["Ti", "2e", 0.5434, 0.25, 0.6545], ["Ti", "4f", 0.0465, 0.0622, 0.8208], ["Ti", "4f", 0.4546, 0.565, 0.6835], ["O", "2e", 0.4165, 0.25, 0.3697], ["O", "2e", 0.9089, 0.25, 0.8572], ["O", "4f", 0.1831, 0.6117, 0.7722], ["O", "4f", 0.2182, 0.067, 0.0953], ["O", "4f", 0.2858, 0.5687, 0.4056], ["O", "4f", 0.3222, 0.118, 0.7264]], "relaxed_in": "r²SCAN", "starting_structure": "a calculated one from the Materials Project", "slab": {"atoms": 96, "thickness_A": 10.6, "surface_cell": {"a": 9.99, "b": 10.45, "gamma": 90.0}}}, "values": {"surface_energy_J_per_m2": 0.89, "work_function_eV": 3.37, "tensile_surface_stress_averaged_over_directions_N_per_m": 1.4, "outer_atoms_move_out_from_slab_middle_A": {"O": -0.1}, "moment_within_spheres_of_topmost_atoms_μB": {"Ti": 0.6}, "their_moment_within_spheres_in_the_crystal_μB": {"Ti": 0.48}}, "ground_state": {"method": "r²SCAN", "program": "dft", "energy_above_hull_meV_per_atom": 0, "magnetic_order": "ferromagnetic", "kind_of_order_is_decided_in_this_method": false}, "notes_on_the_results": {"notes": ["In r²SCAN+U (U = 1.4 eV on Ti) the crystal is a metal. Here it's relaxed and cut without the U, which our slabs keep only for closed shells, or for magnets with a clear gap. The slab's d or f electrons may still have settled in other orbitals than the crystal's, which isn't checked directly.", "The remaining notes are on the crystal's structure and ground state.", "The magnetic order is undecided, since the lowest states are too close to rank with confidence."]}, "run_times": {"this_property": ["The learned potential PET-OMat, first guess at the structure, which DFT may not use (32 atoms): 10 s on 4 vCPUs (Intel Xeon).", "The learned potential PET-OMat, screening and relaxations of candidate slabs, 3 runs (at most 96 atoms): from 60 s (1 face) to 7.2 min (12 faces) on 16 vCPUs (AMD EPYC), summing to 10 min.", "r²SCAN relaxation in a fixed cell, 4 runs (spin-polarised, cell with vacuum): from 1.9 min (64 atoms, 28 k-points, 6 steps) to 6.3 min (64 atoms, 35 k-points, 8 steps) on 16 vCPUs (AMD EPYC), summing to 13 min.", "r²SCAN single point, 7 runs (spin-polarised): from 97 s (32 atoms, 616 k-points) to 5.8 min (64 atoms, 88 k-points, cell with vacuum) on 16 vCPUs (AMD EPYC), summing to 20 min.", "Together these used 11 vCPU-hours.", "These runs were for 4 cuts of its faces together."]}}